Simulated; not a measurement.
{"formula": "K3NdSi2O7", "space_group": "P6_3/mcm", "property": "elastic stiffness", "method": {"name": "r²SCAN, from the stresses under small strains with the atoms relaxed, at 0 K", "program": "our DFT code", "known_error": "In our tests of r²SCAN on semiconductors and insulators without moments, the bulk modulus was typically 6% from the measured one (167 crystals), and the shear modulus 4%, mostly too high (57)."}, "notes": ["The remaining notes are on the crystal's structure and ground state.", "Nd is calculated as trivalent, with its 4f electrons held in the core, so their moment and levels are left out. Its PAW file is pslibrary's, regenerated with an added f projector that was set by agreement with VASP.", "The gap in r²SCAN is usually too narrow, but the 4f levels that are left out, above all Pr's and Tb's, can really lie inside a wide gap, and make the real one narrower still."], "caution": "Some of these results are doubtful; see the notes after them.", "structure": {"cell": {"a": 10.074, "c": 14.613}, "sites": [["K", "2b", 0, 0, 0], ["K", "4c", "1/3", "2/3", 0.25], ["K", "12k", 0.33, 0, 0.088], ["Nd", "2a", 0, 0, 0.25], ["Nd", "4d", "1/3", "2/3", 0], ["Si", "12k", 0.3398, 0, 0.6438], ["O", "6g", 0.6, 0, 0.25], ["O", "12k", 0.1789, 0, 0.6441], ["O", "24l", 0.1525, 0.4739, 0.5946]], "relaxed_in": "r²SCAN", "starting_structure": "a calculated one from the Materials Project"}, "values": {"bulk_modulus_GPa": null, "shear_modulus_GPa": null, "young_modulus_GPa": null, "poisson_ratio": null, "elastically_stable": null, "elastic_constants_GPa": null, "density_g_per_cm3": 3.33}, "ground_state": {"method": "r²SCAN", "program": "our DFT code", "energy_above_hull_meV_per_atom": 0, "magnetic_order_without_4f_moments": "none"}, "notes_on_the_results": {"notes": ["A strain of about 1% moves atoms by up to 0.23 Å, too far for the stresses to be taken as linear in it, so there are no reliable elastic constants. The crystal is very soft along that motion, or unstable. Atoms of the site O3, counting that element's sites in the structure's order, move furthest, one of them roughly along [11−1], under the strain ε₁ = −0.2%, ε₂ = −0.8%, ε₄ = −0.7%, ε₅ = +1.3%, ε₆ = −0.9% (x along a and y in the plane of a and b).", "A linear fit to the stresses all the same gives, in GPa, C₁₁ = 120, C₁₂ = 65.6, C₁₃ = 54.2, C₃₃ = 160, C₄₄ = 38.4 (atoms relaxed under strains of about 1%, x along a and y in the plane of a and b). Hill's mean of those gives a bulk modulus of 82.8 GPa and a shear modulus of 35.1 GPa. These numbers may be far off, and don't count as results.", "The remaining notes are on the crystal's structure and ground state.", "Learned potentials relaxed some other structures of this formula and put them higher, and DFT didn't calculate them, so one may still be lower."]}, "run_times": {"this_property": ["Our DFT code, r²SCAN relaxation in a fixed cell for the elastic constants, 4 runs (78 atoms, 18 k-points): from 27 s (5 steps) to 2.4 min (8 steps) on 16 vCPUs, summing to 5.9 min."]}}